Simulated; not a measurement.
{"material": "amorphous Si₅₀B₂₂Mg₁₈Al₁₀ oxide", "nominal_atomic_percent": {"Al": 3.76, "B": 8.27, "Mg": 6.77, "O": 62.41, "Si": 18.8}, "how_its_cells_were_made": "The learned potential PET-MAD-S 1.6 cooled 6 melts of about 100 atoms (starting temperature 3800 to 4500 K) at 110 to 120 K/ps, with its pressure corrected to DFT's, to 45% of their starting temperature, and then to 300 K in a few ps. VASP, in r²SCAN+rVV10 without spin, then relaxed each glass's atoms and volume at 0 K. Springs kept the hot anions from pairing. So fast a quench leaves more disorder than a real glass has, and the composition may really crystallise or unmix.", "caution": "Some of these results are doubtful; see the notes after them.", "cell": "Number 1 of 6. One cell's values scatter about the glass's.", "atoms_in_the_cell": {"Al": 4, "B": 8, "Mg": 7, "O": 63, "Si": 19}, "structure": {"method": "A learned potential's quench, last relaxed in r²SCAN+rVV10 by our DFT code.", "cubic_cell_side_angstrom": 11.057, "positions_angstrom": {"Al": [[2.07, 10.02, 8.2], [8.42, 6.8, 2.64], [6.29, 6.97, 8.54], [1.4, 6.29, 7.1]], "B": [[4.48, 8.6, 7.05], [2.27, 6.9, 0.39], [6.58, 8.96, 2.11], [10.2, 9.32, 7.02], [7.39, 10.83, 10.47], [2.55, 8.55, 2.2], [8.88, 3.83, 9.36], [6.92, 2.64, 5.2]], "Mg": [[4.92, 0.15, 0.7], [0.5, 7.17, 4.24], [4.23, 2.81, 1.26], [3.51, 10.37, 5.53], [8.31, 6.27, 10.92], [1.29, 3.85, 2.74], [5.91, 4.46, 9.81]], "O": [[4.95, 10.46, 4.26], [10.8, 6.64, 6.0], [8.19, 2.8, 4.7], [1.81, 8.8, 9.58], [8.47, 3.51, 8.08], [10.05, 8.48, 9.94], [9.14, 6.1, 4.04], [2.1, 6.77, 5.43], [6.27, 0.45, 10.46], [1.74, 10.74, 6.36], [0.7, 5.72, 2.9], [7.75, 7.45, 9.43], [0.41, 6.69, 8.54], [5.14, 6.46, 9.76], [0.77, 10.93, 3.92], [1.53, 3.12, 4.67], [4.2, 8.3, 5.68], [5.78, 4.33, 3.16], [3.24, 4.06, 2.46], [1.94, 0.37, 9.18], [9.6, 6.48, 1.33], [5.63, 9.5, 1.51], [10.85, 8.55, 3.17], [2.74, 8.39, 3.56], [10.32, 4.16, 5.65], [8.04, 4.53, 10.18], [3.04, 6.81, 7.93], [10.15, 3.44, 9.72], [3.69, 9.63, 7.51], [3.01, 7.62, 1.29], [8.59, 1.01, 2.8], [8.05, 3.58, 2.19], [2.04, 2.94, 9.31], [7.19, 5.94, 1.59], [3.13, 2.52, 6.94], [3.52, 1.49, 0.01], [10.26, 10.02, 5.87], [7.57, 8.35, 2.65], [3.94, 4.03, 4.99], [0.29, 9.21, 7.8], [3.5, 1.41, 4.61], [8.22, 10.7, 0.55], [8.3, 5.57, 6.4], [6.59, 3.4, 6.28], [6.47, 5.27, 8.06], [4.23, 6.29, 3.82], [10.87, 1.49, 5.78], [0.95, 1.94, 0.18], [10.41, 2.85, 3.44], [9.55, 1.97, 0.68], [1.67, 4.57, 7.23], [7.88, 10.11, 9.38], [1.83, 9.64, 1.83], [4.92, 1.33, 2.31], [6.08, 1.77, 4.65], [0.89, 6.86, 0.51], [10.58, 10.76, 1.62], [0.09, 4.24, 1.0], [5.63, 8.17, 7.56], [2.79, 6.03, 10.56], [3.93, 4.47, 8.77], [9.04, 8.79, 7.49], [5.77, 3.87, 0.61]], "Si": [[3.03, 2.76, 5.36], [0.42, 11.05, 5.49], [0.42, 8.14, 9.16], [7.49, 4.41, 7.16], [3.65, 6.08, 9.2], [0.03, 5.87, 1.45], [3.38, 7.36, 4.67], [8.68, 8.76, 9.09], [0.42, 9.92, 2.66], [9.63, 5.65, 5.52], [8.77, 2.55, 3.21], [10.72, 2.9, 0.07], [2.17, 1.57, 10.18], [2.66, 3.65, 8.04], [9.24, 0.53, 1.38], [4.95, 0.92, 3.86], [10.98, 2.89, 5.01], [6.7, 4.41, 1.82], [4.26, 4.7, 3.56]]}}, "density": {"method": "The volume that VASP's r²SCAN+rVV10 gave after the learned potential's quench.", "known_error": "It was 4% from the measured density (root mean square) in 45 oxide glasses and dense films.", "g_per_cm3": 2.34}, "thermal_conductivity": {"method": "Calculated by the harmonic theory of Allen and Feldman, in r²SCAN+rVV10 without spin, by our plane-wave PAW DFT code. That relaxed the cell's atoms again at its volume, to 0.003 eV/Å, and found its force constants by perturbation theory, at 500 eV and Γ. They were interpolated to 4×4×4 wavevectors, with the long-ranged forces of the Born charges. A mode's diffusivity sums its couplings to the others by the heat flux, and we gave that sum's delta function a Gaussian's standard deviation of 1.5 meV, which is four spacings of the lower half of the modes. The modes have Bose–Einstein statistics, and the structure is frozen at every temperature. Anharmonicity, the long free paths of sound waves, any electrons' heat and a film's interfaces are left out.", "known_error": "It usually reads low, and it failed its check on films. For about 55 bulk oxide glasses at room temperature, it gave a median 0.8 of the measured value, and 0.65 to 1.1 for eight in ten. About a quarter of those were measured as diffusivities, which we multiplied by our own heat capacities. For 19 oxide and nitride films the median was 0.8 too, but that range was 0.5 to 1.6, and it predicted the changes between one laboratory's films no better than assuming none. In–Zn and In–Ga–Zn oxides read 0.45 to 0.75, and no oxide of Hf or Zr could be checked. Other temperatures are nearly unchecked, and the cold values can be much lower still, as Si₃N₄'s was at 100 K.", "at_300_k_w_per_m_k": 0.837, "along_x_y_and_z_at_300_k_w_per_m_k": [0.861, 0.808, 0.842], "by_temperature_w_per_m_k": {"100 K": 0.42, "150 K": 0.582, "200 K": 0.695, "250 K": 0.777, "300 K": 0.837, "400 K": 0.919, "500 K": 0.97, "600 K": 1.0}}, "dielectric_response": {"method": "Perturbation theory in r²SCAN+rVV10 by our DFT code, on a shifted 2×2×2 mesh, with the ions' part from the harmonic modes at Γ. One soft mode can dominate that part in a cell.", "known_error": "These weren't themselves checked against measurements. In 356 oxide cells both constants were a median 2% above those of a method in VASP, whose static constant erred by about 25% against measured oxides. That one was 1.6 to 1.8 times too high for five of nine films with much La or Zr, and only 0.4 to 0.6 of the four highest measured constants, those of Nb₂O₅, SrTa₂O₆, LaLuO₃ and a bismuth borate.", "electronic_dielectric_constant": 2.3, "static_dielectric_constant": 5.22, "mean_born_charges_e": {"Al": 2.8, "B": 2.19, "Mg": 1.97, "O": -1.62, "Si": 3.14}}, "notes_on_the_results": {"caution": ["In this cell, as last relaxed in r²SCAN+rVV10 by our DFT code, boron has only two neighbours within 2 Å at 1 of 8 sites. The learned potential's fast quench often leaves such atoms, which a real glass needn't have. In r²SCAN+rVV10, cells with them typically have a harmonic mode at 1,800 to 2,100 cm⁻¹, which cells without them lack."]}, "run_times": ["r²SCAN+rVV10 relaxation, perturbation theory with a field and Allen–Feldman sums in our DFT code (101 atoms): 452 s on 16 vCPUs (AMD EPYC)."]}